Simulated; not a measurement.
{"property": "capture of carriers at a defect's level", "host": "silicon", "formula": "Si", "space_group": "Fd-3m", "defect": "Te on a site of Si next to an interstitial O", "symbol": "Te_Si–O_i", "level": "(+2/+1)", "series": ["Capture at the levels of Te_Si–O_i in silicon", "Capture at the (+2/+1) level of Te_Si in silicon, alone and with a neighbouring defect", "Capture at the (+2/+1) level of O_i in silicon, alone and with a neighbouring defect"], "method": "Every value is calculated by DFT, and not measured, in our plane-wave PAW DFT code. Each is under its method's name: the screened hybrid HSE06; DD-r²SCAN, which is r²SCAN with a share of 1/ε∞ = 0.089 of unscreened exact exchange; the middle-range hybrid HISS; or plain r²SCAN, whose gap is too narrow. The cell has 216 sites, on r²SCAN's lattice, with a shifted 2×2×2 k-mesh and smooth cutoffs centred on 510 eV (HSE06 and HISS) and 540 eV (DD-r²SCAN and r²SCAN). Each charge's start came from a search of many sites, shapes and spins in r²SCAN and HSE06, on an earlier build. HSE06 relaxed those starts. To find two states that a downhill path joins, one charge's structure is then given the other charge and relaxed. Each method relaxed both states at those spins, and followed each along the line through the minima, with closed shells kept unpolarised. Lower electronic states were searched for at both minima's structures, and not at the other points. The points take a looser SCF tolerance than the default, which moved a test's energy by under 0.2 meV. Where the carrier leaves its orbital on the defect, the difference of the two curves is extended as a straight line. Levels have Kumagai and Oba's correction (Phys. Rev. B 89, 195205), and count from that method's own band edges. Cross-sections follow Alkauskas, Yan and Van de Walle (Phys. Rev. B 90, 075202), on each method's anharmonic curves. All take HSE06's electron–phonon coupling with the bands within 26 meV of the edge, uncorrected for the cell's charge, and a point charge's Sommerfeld factor at HSE06's harmonic mean mass. That analysis is by our own code. There is no spin–orbit coupling, dispersion term, vibrational entropy or narrowing of the gap by vibrations.", "lab_check": {"result": "This kind missed most of the marks that were set before it was compared with measurements. Only its levels passed. The figures are HSE06's, mostly for Si, Ge and GaN, and no gate oxide or silicon nitride was checked.", "levels": "Passed in HSE06 and DD-r²SCAN, and missed in the other two. 55 of 57 were found, and missed by 0.13 eV on average (10% of the gap), and by up to 0.67. DD-r²SCAN's missed by 0.13, HISS's by 0.18 and r²SCAN's by 0.28. Differences within a host missed by 0.14 eV, which is 90% of their mean size, though those over 0.2 eV had the right sign in 93% of pairs. The only three in oxides (Ga₂O₃ and ZnO) were all about 0.4 eV too shallow (34 to 71% of their depth). HSE06's gaps of GaN and AlN are 8% too narrow, and the other hybrids' 5 to 16% too wide. Oxides' gaps may be further off.", "relaxation_energies": "Missed. 20 were too large by 0.17 eV on average (53% of the measured mean), as an offset and not a factor, and the other hybrids' were larger still. In GaN about 0.07 eV of that comes from how the measured ones are defined. Changes within a host were good to 28%, and those over 0.1 eV had the right sign in 96% of pairs. Ten phonon energies were 37% too low, largely as they leave out the ions beyond the cell.", "light": "Missed. All 16 energies were too low, by 0.45 eV on average (17%; DD-r²SCAN's missed by 12% and HISS's by 11%) and by up to 1.3 in ZnO, though changes over 0.2 eV within a host all had the right sign. Ten widths in GaN were within 11% on average, but their order was unreliable.", "cross_sections": "Missed badly. 30 of 44 got a value. The 16 that release under three times their relaxation energy were off by a median factor of 10, and by up to 10⁵. The other 14 were off by a median factor of about 6,000, and by up to 10¹⁰ or more, nearly all too low, as were all 7 at attractive centres.", "barriers": "Missed. The cross-sections' own had a value for only 11, which missed by 0.02 eV on average, or as much as their size. Of the 16 classical barriers on the curves, 8 were under 0.1 eV, and the rest were 0.12 to 2.3 eV. So a high barrier or a small cross-section here doesn't show that the real capture is slow."}, "known_error": "A random sample, of 69 levels of 25 defects, was repeated in HSE06 in a cell about twice as large, at one k-point. In gaps over 2 eV the levels moved by 0.3% of the gap on average, the relaxation energies by 1.5% of their mean and the barriers by 5% of theirs. In narrower gaps those were 1.3%, 7% and 27%, the last mostly in a few cases. Cross-sections typically moved under twofold, but at worst by over 10⁵ (in Ge). By the later, fuller set of those repeats, about one in nine distances between the minima, and one in seven Huang–Rhys factors, moved by 10% or more. Searching 26 crossings in all coordinates changed their barriers by about 20% of their mean, and lowered 5 by over 0.1 eV. In a small cell, VASP's HSE06 repeated 172 sums of the two relaxation energies to 0.3% of their mean in the wider gaps, and to 0.5% in the narrower. In one more it ended in another electronic state, and was 55% higher. A barrier that rests on an extended curve is rough. Searching 61 defects again, with three times the random moves, found a lower state at 7 of their 183 stable charges (4%).", "definitions": "Q is the mass-weighted distance along the straight line from the higher charge's minimum (x = 0) to the lower's (x = 1). A charge's relaxation energy is its energy at the other's structure above its own minimum. Its phonon energy is from the cell's curvature along Q about that minimum, and its Huang–Rhys factor counts the phonons in its relaxation. A barrier on the curves is the least classical energy at which the two states meet, with the carrier at its band's edge. Tunnelling or a crossing off the line can make a real activation energy far lower, and a repulsive centre's field adds to it. Marcus's is (released − λ)²/4λ, for the mean relaxation energy λ, where the two are within twofold. A capture is inverted if it releases more than the final charge's relaxation energy. Light's energies are vertical ones, between the level and that band's edge. They're given where they lie in the gap and both charges keep the carrier on the defect, and don't show that it glows. A width is at half height, for a Gaussian. It takes one vibration along the line for all those in the cell, and so is narrower than they would give wherever soft and stiff ones both take part. A cross-section is for direct capture by many phonons alone, into one final structure, and is the coefficient over √(3kT/m), with the density-of-states mass. It leaves out capture through excited or hydrogen-like states, other vibrations, Auger capture and light, so a real one can be far larger. The carrier is taken to be in its band, though many oxides trap holes by themselves. A host's atom between the sites, with an empty site beside it, has sometimes just swung aside by about 1 Å, with its bonds whole. A small v is a vacancy.", "band_gap_eV": {"HSE06": 1.14, "DD-r²SCAN": 1.15, "HISS": 1.42, "r²SCAN": 0.77}, "level_above_valence_band_eV": {"HSE06": 0.77, "DD-r²SCAN": 0.71, "HISS": 1.05, "r²SCAN": 0.43}, "distance_between_the_minima_u½Å": {"HSE06": 0.71, "DD-r²SCAN": 0.78, "HISS": 0.65, "r²SCAN": 0.73}, "longest_move_of_an_atom_Å": {"HSE06": 0.08, "DD-r²SCAN": 0.09, "HISS": 0.06, "r²SCAN": 0.09}, "states": [{"charge": 2, "net_spin_μB": 0, "structure_in_HSE06": "One Te lies on a 4-fold site of Si, with 4 Si at 2.57 to 2.63 Å and 1 O at 3.03 Å. One O lies between the sites, with 2 Si at 1.59 to 1.63 Å. Those two atoms are 3.03 Å apart. Of the host's other atoms, these have drawn apart: Si–Si from 2.36 to 3.18 Å.", "relaxation_energy_eV": {"HSE06": 0.04, "DD-r²SCAN": 0.04, "HISS": 0.04, "r²SCAN": 0.03}, "phonon_energy_meV": {"HSE06": 24, "DD-r²SCAN": 24, "HISS": 28, "r²SCAN": 22}, "Huang_Rhys_factor": {"HSE06": 1.5, "DD-r²SCAN": 1.7, "HISS": 1.4, "r²SCAN": 1.4}}, {"charge": 1, "net_spin_μB": 1, "structure_in_HSE06": "One Te lies on a 4-fold site of Si, with 4 Si at 2.57 to 2.67 Å and 1 O at 2.98 Å. One O lies between the sites, with 2 Si at 1.60 to 1.63 Å. Those two atoms are 2.98 Å apart. Of the host's other atoms, these have drawn apart: Si–Si from 2.36 to 3.17 Å.", "relaxation_energy_eV": {"HSE06": 0.03, "DD-r²SCAN": 0.04, "HISS": 0.03, "r²SCAN": 0.03}, "phonon_energy_meV": {"HSE06": 23, "DD-r²SCAN": 22, "HISS": 25, "r²SCAN": 21}, "Huang_Rhys_factor": {"HSE06": 1.4, "DD-r²SCAN": 1.7, "HISS": 1.3, "r²SCAN": 1.3}}], "electron_capture": {"reaction": "Te_Si–O_i(+2) + e⁻ → Te_Si–O_i(+1)", "centre": "attractive", "energy_released_eV": {"HSE06": 0.37, "DD-r²SCAN": 0.44, "HISS": 0.37, "r²SCAN": 0.34}, "barrier_rests_on_an_extended_curve_in": "HSE06, DD-r²SCAN and HISS", "barrier_on_the_curves_eV": {"HSE06": 1.19, "DD-r²SCAN": 1.51, "HISS": 1.19, "r²SCAN": "not found, as too few points count"}, "Marcus's_barrier_eV": {"HSE06": 0.84, "DD-r²SCAN": 1.02, "HISS": 0.78, "r²SCAN": 0.85}, "emitted_light_eV": {"HSE06": 0.34, "DD-r²SCAN": 0.4, "HISS": 0.34, "r²SCAN": 0.31}, "its_width_at_0_K_eV": {"HSE06": 0.06, "DD-r²SCAN": 0.07, "HISS": 0.07, "r²SCAN": 0.05}, "absorbed_light_that_frees_the_carrier_eV": {"HSE06": 0.4, "DD-r²SCAN": 0.48, "HISS": 0.41, "r²SCAN": 0.37}, "doubts_on_the_cross_section": "In HSE06 the capture releases over three times its relaxation energy, where one vibration gives far too little, and other routes usually take over. An attractive centre often captures much faster through its hydrogen-like states.", "direct_multiphonon_cross_section_at_300_K_cm²": {"HSE06": 3e-20, "DD-r²SCAN": 5e-22, "HISS": 1.1e-19}, "its_range_among_the_hybrids_in_decades": 2.3, "in_HSE06": {"coupling_eV_per_u½Å": 0.04, "coupling_taken_at": "Te_Si–O_i(+2)", "Sommerfeld_factor_at_300_K": 15.0, "coefficient_at_300_K_cm³_per_s": 6.2e-13, "cross_section_cm²": {"150 K": 1.9e-21, "450 K": 2.9e-19}, "its_activation_energy_near_300_K_eV": 0.13}}, "hole_capture": {"reaction": "Te_Si–O_i(+1) + h⁺ → Te_Si–O_i(+2)", "centre": "repulsive", "energy_released_eV": {"HSE06": 0.77, "DD-r²SCAN": 0.71, "HISS": 1.05, "r²SCAN": 0.43}, "barrier_on_the_curves_eV": {"HSE06": "over 2.5", "DD-r²SCAN": 2.5, "HISS": "over 2.5", "r²SCAN": 1.23}, "Marcus's_barrier_eV": {"HSE06": "over 2.5", "DD-r²SCAN": "over 2.5", "HISS": "over 2.5", "r²SCAN": 1.44}, "emitted_light_eV": {"HSE06": 0.74, "DD-r²SCAN": 0.67, "HISS": 1.01, "r²SCAN": 0.4}, "its_width_at_0_K_eV": {"HSE06": 0.07, "DD-r²SCAN": 0.08, "HISS": 0.08, "r²SCAN": 0.06}, "absorbed_light_that_frees_the_carrier_eV": {"HSE06": 0.8, "DD-r²SCAN": 0.75, "HISS": 1.09, "r²SCAN": 0.46}, "doubts_on_the_cross_section": "In HSE06 the capture releases over three times its relaxation energy, where one vibration gives far too little, and other routes usually take over.", "direct_multiphonon_cross_section_at_300_K_cm²": {"HSE06": "under 1e-24", "DD-r²SCAN": "under 1e-24", "HISS": "under 1e-24", "r²SCAN": "under 1e-24"}, "in_HSE06": {"coupling_eV_per_u½Å": 0.0033, "coupling_taken_at": "Te_Si–O_i(+2)", "Sommerfeld_factor_at_300_K": 0.042}}, "agreement_between_methods": {"the_level_lies": {"in the gap's upper half": "HSE06, DD-r²SCAN, HISS and r²SCAN"}, "the_lower_barrier_on_the_curves_is": {"the electron's": "HSE06, DD-r²SCAN and HISS"}, "the_electron's_capture_is": {"inverted": "HSE06, DD-r²SCAN, HISS and r²SCAN"}, "the_hole's_capture_is": {"inverted": "HSE06, DD-r²SCAN, HISS and r²SCAN"}, "range_of_λ_among_the_hybrids_as_percent_of_its_mean": 16}, "atoms_in_HSE06": {"orbital_that_takes_the_carrier": "By Löwdin's projections at x = 0.5 and one k-point, which can make like atoms differ, it has 14% on Si4 (mostly p), 8% on Si5 (mostly p), 7% on Te1 (mostly s), 7% on Si1 (mostly p) and 5% on Si3 (mostly p), and 21% on the half of the atoms that is furthest from the defect.", "bonds_and_near_distances_that_change_most_Å_from_+2_to_+1": ["Si4–Te1 2.628 → 2.673", "Si5–Te1 2.629 → 2.673", "Si9–Si5 2.345 → 2.329", "Si4–Si8 2.345 → 2.329", "Si7–Si5 2.352 → 2.337", "Si4–Si6 2.352 → 2.337"], "columns": "atom | place at x = 0, in Å from the defect's middle | move to x = 1, in Å | moments at x = 0 and 1, in μB", "nearest_atoms": ["O1 | 1.05 0.27 -1.05 | -0.04 -0.05 0.04 | 0.00 0.00", "Te1 | -1.05 -0.27 1.05 | -0.01 -0.01 0.01 | 0.00 0.04", "Si1 | 0.32 1.48 -0.32 | -0.02 -0.01 0.02 | 0.00 0.05", "Si2 | 2.04 -0.57 -2.04 | -0.02 0.01 0.02 | 0.00 0.00", "Si3 | -2.52 1.24 2.52 | 0.00 0.02 0.00 | 0.00 0.04", "Si4 | -2.42 -1.81 -0.58 | -0.03 -0.03 -0.03 | 0.00 0.10", "Si5 | 0.58 -1.81 2.42 | 0.03 -0.03 0.03 | 0.00 0.10", "Si6 | -3.68 -3.07 0.95 | 0.00 0.00 -0.01 | 0.00 0.01", "Si7 | -0.95 -3.07 3.68 | 0.01 0.00 0.00 | 0.00 0.01", "Si8 | -3.69 -0.28 -1.83 | 0.00 -0.01 0.00 | 0.00 0.01", "Si9 | 1.83 -0.28 3.69 | 0.00 -0.01 0.00 | 0.00 0.01"]}, "curves_in_HSE06": {"columns": "x | Q in u½Å | the cell's energy in eV above its own minimum, of Te_Si–O_i(+2) | of Te_Si–O_i(+1). Brackets mark a point that the curve leaves out, as one charge's electrons are changing their state there or before it, and a dash one that wasn't obtained.", "points": ["-7.71 | -5.47 | 2.628 | –", "-5.84 | -4.15 | 1.424 | –", "-3.97 | -2.81 | 0.621 | (0.797)", "-1.99 | -1.41 | 0.147 | (0.279)", "0.00 | 0.00 | 0.000 | 0.031", "0.25 | 0.18 | 0.002 | 0.017", "0.50 | 0.35 | 0.009 | 0.008", "0.75 | 0.53 | 0.020 | 0.002", "1.00 | 0.71 | 0.035 | 0.000", "3.12 | 2.22 | 0.332 | 0.139", "5.40 | 3.83 | 0.968 | 0.601", "7.71 | 5.47 | 1.939 | 1.403", "10.11 | 7.17 | 3.301 | 2.602"]}, "host_crystal": {"primitive_cell_Å": ["0.0000 2.7221 -2.7221", "-2.7221 -2.7221 0.0000", "0.0000 2.7221 2.7221"], "supercell_matrix": [[-3, -6, -3], [-3, 0, 3], [-3, 0, -3]], "nearest_image_Å": 16.3, "means_over_directions_in_HSE06": {"optical_permittivity": 11.22, "static_permittivity": 11.2}, "masses_of_one_band_and_valley_in_HSE06": {"electron": {"density_of_states": 0.32, "harmonic_mean": 0.26}, "hole": {"density_of_states": 0.57, "harmonic_mean": 0.22}}}, "run_times": ["HSE06 relaxation and search for lower electronic states in our DFT code, 3 runs (217 atoms): 48 to 85 s each on one H100.", "HSE06 in our DFT code: both charges' relaxations, the points of both curves, and the searches for lower electronic states (217 atoms): 530 s on one H100.", "HSE06 relaxation of the perfect supercell, and band edges in the primitive cell, in our DFT code (216 atoms): 22 s on one H200.", "HSE06 electron–phonon couplings with the band edges in our DFT code (217 atoms): 243 s on one H100.", "DD-r²SCAN in our DFT code: both charges' relaxations, the points of both curves, and the searches for lower electronic states (217 atoms): 821 s on one H100.", "DD-r²SCAN relaxation of the perfect supercell, and band edges in the primitive cell, in our DFT code (216 atoms): 25 s on one H200.", "HISS in our DFT code: both charges' relaxations, the points of both curves, and the searches for lower electronic states (217 atoms): 591 s on one H100.", "HISS relaxation of the perfect supercell, and band edges in the primitive cell, in our DFT code (216 atoms): 36 s on one H200.", "r²SCAN in our DFT code: both charges' relaxations, the points of both curves, and the searches for lower electronic states (217 atoms): 3,984 s on 32 vCPUs (Intel Xeon).", "r²SCAN relaxation of the perfect supercell, and band edges in the primitive cell, in our DFT code (216 atoms): 52 s on 32 vCPUs (AMD EPYC)."]}